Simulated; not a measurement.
{"formula": "C4H6N11NaO2", "space_group": "C2/c", "property": "orbital make-up of the electronic states", "method": {"name": "r²SCAN+rVV10, with Löwdin's projections of the states", "program": "our DFT code", "known_error": "In our tests on 61 crystals, our DFT code and VASP agreed within 0.05 eV on a centre and 1 point on a share nine times in ten, but another choice of orbitals often changes a share by 10 to 60% of itself, and typically moves a centre by 0.1 eV, or by 0.3 for an early metal's d and 0.7 for a metal's p."}, "notes": ["Our DFT code projects the states on free atoms' orbitals, made orthogonal by Löwdin's method, and our own script averages over energy, so counts and shares are approximate.", "A shell's centre is the mean energy of the middle 80% of its filled states, over all its element's atoms, and its marks are the means around their 10% and 90% points. Its count includes its share of the bonds, so a formally empty shell has one too.", "Energies are from the valence-band top, and states are counted down to −12 eV. A shell may have gaps between its marks, so its centre is a mean and needn't be a level. Weight in a distant band can pull a mark far out, and the centre too.", "The shares of the highest filled and the lowest empty state are means over any states that are degenerate with them. Those within 0.3 eV can differ, since a flatter band nearby can outweigh that state.", "The rest of the states lies in shells that aren't named, such as most elements' outer s, or in no orbital, as between the atoms. Most metals' empty p shells aren't projected on, so their neighbours' counts and shares take in part of that weight.", "The remaining notes are on the crystal's structure and ground state.", "The gap in r²SCAN+rVV10 is typically 20 to 30% too narrow, by our tests."], "caution": "Some of these results are doubtful; see the notes after them.", "structure": {"cell": {"a": 16.09, "b": 9.096, "c": 6.927, "beta": 106.01}, "sites": [["Na", "4e", 0, 0.0707, 0.25], ["C", "8f", 0.0578, 0.4394, 0.3556], ["C", "8f", 0.1983, 0.4683, 0.6122], ["O", "8f", 0.0748, 0.1132, 0.9842], ["N", "4e", 0, 0.3441, 0.25], ["N", "8f", 0.039, 0.419, 0.8219], ["N", "8f", 0.132, 0.3906, 0.4981], ["N", "8f", 0.1421, 0.2483, 0.5548], ["N", "8f", 0.2125, 0.2429, 0.6984], ["N", "8f", 0.2492, 0.3775, 0.739], ["H", "8f", 0.0666, 0.2147, 0.9364], ["H", "8f", 0.1354, 0.1073, 0.0611], ["H", "8f", 0.208, 0.4152, 0.1028]], "relaxed_in": "r²SCAN+rVV10", "starting_structure": "a measured one from the Crystallography Open Database"}, "values": {"filled_shells": {"C 2p": {"electrons_per_atom": 2.2, "centre_eV": -5.97, "lower_mark_eV": -10.7, "upper_mark_eV": -1.2}, "O 2p": {"electrons_per_atom": 5.1, "centre_eV": -3.79, "lower_mark_eV": -7.3, "upper_mark_eV": -1.5}, "N 2p": {"electrons_per_atom": 3.2, "centre_eV": -4.45, "lower_mark_eV": -10.1, "upper_mark_eV": -1.6}, "H 1s": {"electrons_per_atom": 0.5, "centre_eV": -7.1, "lower_mark_eV": -9.4, "upper_mark_eV": -4.5}}, "shares_within_0.3_eV_of_the_valence_band_top_percent": {"N 2p": 57, "C 2p": 41, "the rest": 1}, "shares_within_0.3_eV_of_the_conduction_band_bottom_percent": {"N 2p": 72, "C 2p": 23, "the rest": 4}, "shares_of_the_highest_filled_state_percent": {"N 2p": 59, "C 2p": 40, "the rest": 1}, "shares_of_the_lowest_empty_state_percent": {"N 2p": 70, "C 2p": 26, "the rest": 4}}, "ground_state": {"method": "r²SCAN+rVV10", "program": "our DFT code", "energy_above_hull_meV_per_atom": 284, "magnetic_order": "none"}, "notes_on_the_results": {"notes": ["What a shell has below the lowest energy that is counted, as in the 2s bands of N, O and F, is left out, so its count can be short. That limit may run through a band here, so the marks and centres of C 2p and N 2p may depend on it.", "The remaining notes are on the crystal's structure and ground state.", "Its volume ends 5% smaller than in the measured structure from which it began. The calculation leaves out thermal and zero-point expansion."]}, "run_times": {"this_property": ["Our DFT code, r²SCAN+rVV10 single point with density of states (48 atoms, 4×4×4 k-mesh, 441-point k-mesh for the density of states): 87 s on 16 vCPUs (AMD EPYC)."]}}